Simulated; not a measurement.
{"formula": "RbNaGa2Cl8", "space_group": "R-3", "property": "electric field gradients and quadrupole couplings", "method": {"name": "r²SCAN+rVV10", "program": "dft", "known_error": "In our tests on 74 crystals, 83 quadrupole couplings of various elements lay typically 10% from the measured ones, and within 25% four times in five, though small ones can be far off."}, "notes": ["The gradients are for atoms at rest. Vzz is the tensor's principal value of largest size. A coupling is the size of eQVzz/h, for the isotope's tabulated quadrupole moment Q (Stone, IAEA, INDC(NDS)-0833, 2021). A site's number counts its element's sites in the structure's order.", "The remaining notes are on the crystal's structure and ground state.", "The gap of a halide in r²SCAN+rVV10 is typically 25 to 35% too narrow, by our tests."], "values": {"sites": {"Rb": {"Vzz_1e21_V_per_m2": -0.87, "asymmetry": 0.0, "isotope": "87Rb", "quadrupole_coupling_size_MHz": 2.8, "highest_NQR_line_MHz": 1.4}, "Na": {"Vzz_1e21_V_per_m2": -0.08, "asymmetry": 0.0, "isotope": "23Na", "quadrupole_coupling_size_MHz": 0.202, "highest_NQR_line_MHz": 0.101}, "Ga": {"Vzz_1e21_V_per_m2": -0.2, "asymmetry": 0.0, "isotope": "69Ga", "quadrupole_coupling_size_MHz": 0.838, "highest_NQR_line_MHz": 0.419}, "Cl1": {"Vzz_1e21_V_per_m2": 16.7, "asymmetry": 0.0, "Vzz_axis": "along c (towards a neighbouring Ga)", "isotope": "35Cl", "quadrupole_coupling_size_MHz": 33.0, "highest_NQR_line_MHz": 16.5}, "Cl2": {"Vzz_1e21_V_per_m2": 17.0, "asymmetry": 0.21, "Vzz_axis": "towards a neighbouring Ga", "isotope": "35Cl", "quadrupole_coupling_size_MHz": 33.5, "highest_NQR_line_MHz": 16.9}}}, "structure": {"cell": {"a": 6.38, "c": 27.126}, "sites": [["Rb", "3a", 0, 0, 0], ["Na", "3b", 0, 0, 0.5], ["Ga", "6c", 0, 0, 0.2516], ["Cl", "6c", 0, 0, 0.332], ["Cl", "18f", -0.0037, 0.3538, 0.44]], "relaxed_in": "r²SCAN+rVV10", "starting_structure": "a calculated one from the Alexandria database"}, "ground_state": {"method": "r²SCAN+rVV10", "program": "dft", "energy_above_hull_meV_per_atom": 0, "magnetic_order": "none"}, "notes_on_the_results": {"notes": ["By Löwdin's projections, Cl1's p orbital along the axis of Vzz holds 1.62 electrons, and the two across it 1.92 each on average; Cl2's p orbital along the axis of Vzz holds 1.63 electrons, and the two across it 1.92 each on average. These counts move charge from anions to cations, so they compare only between sites with like neighbours, and to about 0.03 electron. In our tests such counts followed large changes of a gradient, but not always those of about 10%."]}, "run_times": {"this_property": ["r²SCAN+rVV10 single point with electric field gradients (12 atoms, 196 k-points): 8 s on 16 vCPUs (Intel Xeon).", "r²SCAN+rVV10 single point (12 atoms, 196 k-points): 6 s on 16 vCPUs (AMD EPYC).", "Together these used 3.7 vCPU-minutes."]}}